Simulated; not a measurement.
{"formula": "C14H20Cl4N2O4U", "space_group": "P-1", "property": "band gap", "method": {"name": "HSE06, without phonons or spin–orbit coupling, but for the values that name the coupling", "program": "dft", "known_error": "In our tests on crystals of molecules or rare-gas atoms, HSE06's gap was 2 to 4.6 eV narrower than our G₀W₀'s and 3.8 narrower than one measured band gap, though 0.3 above one edge of absorption."}, "notes": ["The change that spin–orbit coupling makes to the gap is from HSE06 made self-consistent with it.", "Coordinates of k are in the reciprocal axes of the conventional cell."], "values": {"band_gap_eV": 4.02, "gap_type": "direct", "valence_top_at": "zone-boundary point k = (0.5, 0.5, 0.5)", "conduction_bottom_at": "zone-boundary point k = (0.5, 0.5, 0.5)", "least_direct_gap_eV": 4.02, "band_gap_with_spin_orbit_eV": 3.75, "least_direct_gap_with_spin_orbit_eV": 3.75}, "structure": {"cell": {"a": 7.626, "b": 8.494, "c": 9.11, "alpha": 63.63, "beta": 67.88, "gamma": 83.38}, "sites": [["N", "2i", 0.0365, 0.3415, 0.3179], ["H", "2i", 0.0186, 0.5663, 0.1066], ["H", "2i", 0.0958, 0.6367, 0.6053], ["H", "2i", 0.0613, 0.1179, 0.5272], ["H", "2i", 0.2152, 0.3402, 0.5781], ["H", "2i", 0.3218, 0.5179, 0.897], ["H", "2i", 0.3683, 0.0501, 0.3368], ["H", "2i", 0.3643, 0.4887, 0.3616], ["H", "2i", 0.4597, 0.7727, 0.5242], ["H", "2i", 0.498, 0.2515, 0.0166], ["H", "2i", 0.4905, 0.2557, 0.6706], ["U", "1a", 0, 0, 0], ["C", "2i", 0.1034, 0.4554, 0.1471], ["C", "2i", 0.1268, 0.1989, 0.3872], ["C", "2i", 0.2708, 0.4263, 0.0352], ["C", "2i", 0.295, 0.1645, 0.2807], ["C", "2i", 0.3449, 0.4258, 0.5018], ["C", "2i", 0.3673, 0.2786, 0.1023], ["C", "2i", 0.4864, 0.6769, 0.4699], ["O", "2i", 0.1578, 0.1861, 0.9099], ["O", "2i", 0.3196, 0.5594, 0.562], ["Cl", "2i", 0.1804, 0.8056, 0.2177], ["Cl", "2i", 0.2269, 0.8972, 0.7564]], "relaxed_in": "r²SCAN+rVV10", "starting_structure": "a measured one from the Crystallography Open Database"}, "ground_state": {"method": "r²SCAN+rVV10", "program": "dft", "energy_above_hull_meV_per_atom": 180, "band_gap_eV": 2.29, "band_gap_with_spin_orbit_eV": 2.11, "magnetic_order": "none"}, "notes_on_the_results": {"notes": ["A uranyl group also absorbs light from about 2.5 eV (Skrodzki et al., 2018, Sci. Rep. 8, 11629), by an excitation within the group, which a band gap leaves out."]}, "run_times": {"this_property": ["HSE06 single point with band energies (45 atoms, 3×3×3 k-mesh, bands at 7 k-points): 4.7 min on 32 vCPUs (Intel Xeon).", "HSE06 single point with band energies (45 atoms, 8 k-points, bands at 2 k-points): 91 s on 16 vCPUs (AMD EPYC).", "HSE06+SOC single point with band energies (45 atoms, 8 k-points, bands at 2 k-points): 9.2 min on 32 vCPUs (Intel Xeon).", "Together these used 7.8 vCPU-hours."]}}